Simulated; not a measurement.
{"subject": "A step of wet etching: the Si–P bond of SiH₂(OH)–PH₂, attacked in water by H₃O⁺ (hydrolysis), with 3 further water molecules", "context": "The cluster is a free molecule that stands for one site of phosphorus-doped silicon, with no lattice to hold it. The etchant is met in acid baths. Clusters and etchants are crossed systematically, so this needn't be a workable etch, and one step's rate isn't a film's etch rate.", "cluster_smiles": "O[SiH2:1][PH2:2]", "etchant_smiles": "[OH3+:3]", "numbered_atoms": "1 is the centre, 2 leaves it, and 3 or an atom like it attacks. Protons on N, O, S and halogens are free to move, so the names are of the starting forms.", "total_charge": 1, "method": {"search": "A learned potential (OrbMol-v2), with a correction for the solvent that we fitted to DFT, searched at random for the complexes, intermediates and saddles, with protons passing directly or by way of the other molecules. It kept only paths on which the named etchant breaks the named bond, though a water may bind the centre too, and which leave the cluster's other bonds whole. So an attack by another of the molecules, on another bond or on a capping group may be faster. Most of that search ran on a quicker network that we taught to copy the potential, which then refined the lowest. All structures are closed shells, so no path by way of radicals, or of the solid's own electrons and holes, was searched.", "structures_and_vibrations": "B3LYP-D4 in PySCF, in a C-PCM continuum of water with SMD's radii (but at least 2 Å for metals), then converged the lowest candidates, followed each saddle downhill to both its ends by relaxations in short steps, and gave the vibrations, by differences of its forces. Its basis is def2-SVP on H to F, and def2-TZVP on heavier atoms without the main groups' f functions, with diffuse functions on N, chalcogens and halogens. Every structure, vibration and energy here is from DFT or beyond. ", "energies": "Final energies are single points by PySCF, in the def2-TZVPD basis with density fitting, in SMD's continuum of water at 25 °C, with SMD18's radii for Br and I and at least 2 Å for each metal. Elements past Kr have def2's scalar-relativistic core potentials, and there is no other relativity, no spin–orbit coupling and no counterpoise correction. The second continuum is C-PCM, with 1.2 times the van der Waals radii (1.32 Å for H, and at least 2.4 Å for metals) and no surface tensions. The values in a vacuum are on the same structures. There most ions with two or more negative charges don't bind their last electrons, which only the basis holds in. CCSD(T) is a composite estimate of its basis limit in a vacuum, with ωB97M-V's solvation energy added: Hartree–Fock in quadruple zeta, MP2's correlation extrapolated from triple and quadruple zeta (both by PySCF), and Psi4's DLPNO-CCSD(T) less its local MP2 in triple zeta, with its normal cut-offs, but for a tight one on pairs and looser ones on triples. The bases are jun-cc-pV(n+d)Z for H, B to F and Al to Cl, cc-pwCVnZ for the d block, and aug-cc-pwCVnZ less its highest diffuse shell for the heavier p block, with core potentials from Cu on. The d block's outer cores and the heavier p block's d shells are correlated, and other cores are frozen. On 14 small reactions of ours, the local approximation was 0.014 eV (0.6% of their mean size) from canonical CCSD(T) on average, and at most 0.04 eV (3%), and bound every complex a little too weakly.", "charges_and_bond_orders": "Charges, Wiberg's bond orders (both in intrinsic atomic orbitals) and frontier levels are ωB97M-V's in SMD. Atoms are numbered by their lines in that point's own structure, and angles are in degrees.", "free_energies": "A free energy adds to each method's energy the zero-point and thermal terms of a rigid rotor and harmonic oscillator, with Grimme's free-rotor entropy for soft modes, at 1 mol/L. Each state is the lowest arrangement that was found for it, with no symmetry number or entropy of conformers, so values are for one bond. Changes of conformer and of hydrogen bonds, the moves of protons away from an intermediate's centre or within the reactants' and products' complexes, and a metal's uptake of water are all taken to be fast.", "barriers_and_rates": "The barrier is the largest rise in free energy along the path, from the separate reactants, their complex, or any intermediate that is reached before that rise's top. B3LYP-D4, with estimated thermal terms, judges which minima off the path are so reached. But where such a minimum seemed deep enough to raise the barrier, and its way in lay within about 30 kJ/mol of that top, ωB97M-V at 25 °C settles it for all methods. Every method's barrier is along the path that is lowest by ωB97M-V, which needn't be its own lowest. Rates are Eyring's, with no tunnelling or recrossing. The continuum is that of pure water at 25 °C at every temperature, which is a rough stand-in for a hot or concentrated bath, and its own entropy is counted in the energy. Bringing molecules together costs a gas's entropy here, so a barrier from the separate reactants probably grows too fast with temperature, by roughly 15 kJ/mol in 100 K, and these rates give no reliable activation energy."}, "known_errors": "These calculations missed their check against measurements, in every method. On 31 measured rates of molecules in water, ωB97M-V's barriers are 13 kJ/mol (17%) off on average, which is over a hundredfold in rate. It orders 49 of 53 clearly different pairs of molecules' rates rightly, but its differences are about as far off as the measured ones are large. Against 19 etch rates of Si, Ge and their compounds, each taken as one site's barrier, it's 27 kJ/mol (30%) off, and orders only 16 of 21 clear pairs rightly, so it doesn't predict selectivities. Its 22 activation energies are 30 kJ/mol (51%) too low on average. No molecule tested an oxidation, fluoride's attack on Si, or any bond of Si or Ge but Si–O, and nothing tested HfO₂, ZrO₂, a low-k film or any III–V compound but AlN. H₃O⁺ has to stay beside the bond, and one of its own few waters attacks, so its barrier is probably higher than in a bath. Water's own path also runs in such a bath, so a barrier above water's doesn't mean that this etchant slows the step. In our own tests, three new searches in place of the one, with an earlier and less thorough way of following them up, moved 102 barriers by 4 kJ/mol (6%) on average, 13 of them by over 10, and by at most 26. Converging and vibrating the structures again in a triple-zeta basis on every atom moved 21 smaller cases' barriers by 1.2 kJ/mol (1.4%) on average, and by at most 4. The forces leave out the grid's response. Adding it, on a finer grid, moved 34 structures' free energies by 0.3 kJ/mol on average (0.4% of a typical barrier), and by at most 3.", "separate_reactants": {"about": "The zero of every level is the cluster alone at 1 mol/L, and the etchant together with its waters at 1 mol/L, each in the continuum.", "cluster": {"centre": "Si2", "centre's_charge": 1.01, "centre's_neighbours": [{"atoms": "Si2–P3", "group": "PH₂, which leaves", "length_ang": 2.26, "bond_order": 0.98, "charge": -0.17}, {"atoms": "Si2–O1", "group": "OH", "length_ang": 1.663, "bond_order": 0.74, "charge": -0.91, "hydrogen_bonds_accepted": 0, "angle_from_the_leaving_atom": 115}, {"atoms": "Si2–H5", "group": "H", "length_ang": 1.486, "bond_order": 0.89, "charge": -0.18, "angle_from_the_leaving_atom": 107}, {"atoms": "Si2–H6", "group": "H", "length_ang": 1.48, "bond_order": 0.92, "charge": -0.16, "angle_from_the_leaving_atom": 109}], "highest_filled_eV": -9.436, "lowest_empty_eV": 1.012}, "etchant_with_its_waters": {"molecules": "H₃O⁺ + 3 H₂O", "highest_filled_eV": -12.24, "imaginary_modes_counted_as_real_per_cm": ["30i"]}}, "mechanism": "direct: no adduct of the new group was found to lie on the path", "lowest_path_found": [{"point": "the reactants' complex", "molecules": "SiH₅PO + H₃O⁺ + 3 H₂O", "energy_without_thermal_terms_by_ωB97M-V_kJ_per_mol": -28.9, "centre": "Si2", "centre's_charge": 1.01, "centre's_neighbours": [{"atoms": "Si2–P3", "group": "PH₂, which leaves", "length_ang": 2.268, "bond_order": 0.94, "charge": -0.17}, {"atoms": "Si2–O1", "group": "OH", "length_ang": 1.662, "bond_order": 0.74, "charge": -0.9, "hydrogen_bonds_accepted": 1, "angle_from_the_leaving_atom": 110}, {"atoms": "Si2–H9", "group": "H", "length_ang": 1.48, "bond_order": 0.91, "charge": -0.16, "angle_from_the_leaving_atom": 113}, {"atoms": "Si2–H10", "group": "H", "length_ang": 1.484, "bond_order": 0.91, "charge": -0.17, "angle_from_the_leaving_atom": 107}]}, {"point": "saddle 1", "what": "Between the two ends of its descents, H20 moves from O7 to P3.", "unstable_mode_per_cm": "879i", "that_mode_mostly_changes": ["O7–H20", "P3–H20"], "free_energy_at_25_C_kJ_per_mol": {"ωB97M-V": 80.6, "PBE0-D3(BJ)": 65.4, "r²SCAN-D4": 63.2, "LC-ωPBE-D3(BJ)": 70.6, "CCSD(T)": 79.4, "ωB97M-V in C-PCM": 73.6}, "energy_without_thermal_terms_by_ωB97M-V_kJ_per_mol": 27.4, "centre": "Si2", "centre's_charge": 1.07, "centre's_neighbours": [{"atoms": "Si2–P3", "group": "PH₃, which leaves", "length_ang": 2.288, "bond_order": 0.85, "charge": 0.14}, {"atoms": "Si2–O1", "group": "OH", "length_ang": 1.632, "bond_order": 0.81, "charge": -0.93, "hydrogen_bonds_accepted": 0, "angle_from_the_leaving_atom": 108}, {"atoms": "Si2–H9", "group": "H", "length_ang": 1.475, "bond_order": 0.93, "charge": -0.14, "angle_from_the_leaving_atom": 109}, {"atoms": "Si2–H10", "group": "H", "length_ang": 1.481, "bond_order": 0.9, "charge": -0.17, "angle_from_the_leaving_atom": 104}], "other_changing_bonds": [{"atoms": "P3–H20", "length_ang": 1.592, "bond_order": 0.67}, {"atoms": "O7–H20", "length_ang": 1.379, "bond_order": 0.28}]}, {"point": "intermediate 1", "what": "an intermediate with the bond whole", "molecules": "SiH₆PO⁺ + 4 H₂O", "free_energy_at_25_C_kJ_per_mol": {"ωB97M-V": 58.0, "PBE0-D3(BJ)": 58.7, "r²SCAN-D4": 55.2, "LC-ωPBE-D3(BJ)": 52.0, "CCSD(T)": 55.2, "ωB97M-V in C-PCM": 48.4}, "energy_without_thermal_terms_by_ωB97M-V_kJ_per_mol": -0.6, "centre": "Si2", "centre's_charge": 1.1, "centre's_neighbours": [{"atoms": "Si2–P3", "group": "PH₃, which leaves", "length_ang": 2.322, "bond_order": 0.78, "charge": 0.39}, {"atoms": "Si2–O1", "group": "OH", "length_ang": 1.621, "bond_order": 0.85, "charge": -0.92, "hydrogen_bonds_accepted": 0, "angle_from_the_leaving_atom": 109}, {"atoms": "Si2–H9", "group": "H", "length_ang": 1.474, "bond_order": 0.9, "charge": -0.15, "angle_from_the_leaving_atom": 105}, {"atoms": "Si2–H10", "group": "H", "length_ang": 1.474, "bond_order": 0.92, "charge": -0.14, "angle_from_the_leaving_atom": 104}], "imaginary_modes_counted_as_real_per_cm": ["8i"]}, {"point": "held point 1", "what": "No lower saddle was found for this part, in which Si2–O7 forms, Si2–P3 breaks and H15 moves from O7 to O4. In its place this is the structure relaxed with Si2–O7 held apart, from which DFT falls to the bonded side when it's let go.", "force_left_on_that_bond_eV_per_ang": 0.01, "free_energy_at_25_C_kJ_per_mol": {"ωB97M-V": 63.8, "PBE0-D3(BJ)": 62.3, "r²SCAN-D4": 59.1, "LC-ωPBE-D3(BJ)": 56.3, "CCSD(T)": 59.9, "ωB97M-V in C-PCM": 54.5}, "energy_without_thermal_terms_by_ωB97M-V_kJ_per_mol": 9.3, "centre": "Si2", "centre's_charge": 1.09, "centre's_neighbours": [{"atoms": "Si2–P3", "group": "PH₃, which leaves", "length_ang": 2.323, "bond_order": 0.78, "charge": 0.38}, {"atoms": "Si2–O1", "group": "OH", "length_ang": 1.623, "bond_order": 0.83, "charge": -0.91, "hydrogen_bonds_accepted": 1, "angle_from_the_leaving_atom": 106}, {"atoms": "Si2–O7", "group": "OH₂", "length_ang": 3.37, "bond_order": 0, "charge": -0.78, "hydrogen_bonds_accepted": 1, "angle_from_the_leaving_atom": 172}, {"atoms": "Si2–H9", "group": "H", "length_ang": 1.471, "bond_order": 0.93, "charge": -0.13, "angle_from_the_leaving_atom": 104}, {"atoms": "Si2–H10", "group": "H", "length_ang": 1.474, "bond_order": 0.91, "charge": -0.14, "angle_from_the_leaving_atom": 103}]}, {"point": "the products' complex", "molecules": "SiH₄O₂ + H₃P + H₃O⁺ + 2 H₂O", "energy_without_thermal_terms_by_ωB97M-V_kJ_per_mol": -88.4, "centre": "Si2", "centre's_charge": 1.4, "centre's_neighbours": [{"atoms": "Si2–P3", "group": "PH₃, which leaves", "length_ang": 4.514, "bond_order": 0, "charge": 0.07}, {"atoms": "Si2–O1", "group": "OH", "length_ang": 1.657, "bond_order": 0.74, "charge": -0.88, "hydrogen_bonds_accepted": 1}, {"atoms": "Si2–O6", "group": "OH", "length_ang": 1.657, "bond_order": 0.74, "charge": -0.88, "hydrogen_bonds_accepted": 1}, {"atoms": "Si2–H9", "group": "H", "length_ang": 1.477, "bond_order": 0.89, "charge": -0.19}, {"atoms": "Si2–H10", "group": "H", "length_ang": 1.469, "bond_order": 0.9, "charge": -0.18}]}], "barrier": {"range_over_the_methods_kJ_per_mol": 17.4, "that_range_as_percent_of_ωB97M-V's_barrier": 22, "by_ωB97M-V_it_runs": "from the separate reactants to saddle 1", "its_parts_by_ωB97M-V_kJ_per_mol": {"energy_in_a_vacuum": 3.4, "the_continuum": 23.9, "zero_point_energy": 0.4, "thermal_enthalpy": -3.0, "minus_T_times_entropy": 55.9}, "the_same_rise_by_the_structures'_B3LYP-D4_kJ_per_mol": 62.0}, "rates": [{"celsius": 25, "barrier_by_ωB97M-V_kJ_per_mol": 80.6, "log10_of_the_rate_per_second_with_1_mol_per_L_of_etchant": {"ωB97M-V": -1.3, "PBE0-D3(BJ)": 1.3, "r²SCAN-D4": 1.7, "LC-ωPBE-D3(BJ)": 0.4, "CCSD(T)": -1.1, "ωB97M-V in C-PCM": -0.1}, "log10_of_the_dilute_rate_constant_from_the_separate_reactants_by_ωB97M-V_L_per_mol_s": -1.3}, {"celsius": 80, "barrier_by_ωB97M-V_kJ_per_mol": 90.8, "log10_of_the_rate_per_second_with_1_mol_per_L_of_etchant": {"ωB97M-V": -0.6, "PBE0-D3(BJ)": 1.7, "r²SCAN-D4": 2.0, "LC-ωPBE-D3(BJ)": 0.9, "CCSD(T)": -0.4, "ωB97M-V in C-PCM": 0.5}}, {"celsius": 160, "barrier_by_ωB97M-V_kJ_per_mol": 105.4, "log10_of_the_rate_per_second_with_1_mol_per_L_of_etchant": {"ωB97M-V": 0.2, "PBE0-D3(BJ)": 2.1, "r²SCAN-D4": 2.3, "LC-ωPBE-D3(BJ)": 1.5, "CCSD(T)": 0.4, "ωB97M-V in C-PCM": 1.1}}], "ways_into_side_wells": [{"from": "the reactants' complex", "to": "an adduct", "point": "saddle 2", "what": "Between the two ends of its descents, Si2–O6 forms and H20 moves from O7 to P3.", "unstable_mode_per_cm": "1101i", "that_mode_mostly_changes": ["O7–H20", "P3–H20"], "free_energy_at_25_C_kJ_per_mol": {"ωB97M-V": 89.1, "PBE0-D3(BJ)": 79.1, "r²SCAN-D4": 75.5, "LC-ωPBE-D3(BJ)": 80.7, "CCSD(T)": 89.5, "ωB97M-V in C-PCM": 86.3}, "energy_without_thermal_terms_by_ωB97M-V_kJ_per_mol": 45.4, "centre": "Si2", "centre's_charge": 1.06, "centre's_neighbours": [{"atoms": "Si2–P3", "group": "PH₃, which leaves", "length_ang": 2.303, "bond_order": 0.84, "charge": 0.07}, {"atoms": "Si2–O1", "group": "OH", "length_ang": 1.637, "bond_order": 0.8, "charge": -0.93, "hydrogen_bonds_accepted": 0, "angle_from_the_leaving_atom": 106}, {"atoms": "Si2–O6", "group": "OH₂", "length_ang": 2.804, "bond_order": 0.07, "charge": -0.78, "hydrogen_bonds_accepted": 0, "angle_from_the_leaving_atom": 174}, {"atoms": "Si2–H9", "group": "H", "length_ang": 1.475, "bond_order": 0.9, "charge": -0.17, "angle_from_the_leaving_atom": 102}, {"atoms": "Si2–H10", "group": "H", "length_ang": 1.475, "bond_order": 0.9, "charge": -0.17, "angle_from_the_leaving_atom": 105}], "other_changing_bonds": [{"atoms": "P3–H20", "length_ang": 1.663, "bond_order": 0.58}, {"atoms": "O7–H20", "length_ang": 1.283, "bond_order": 0.35}]}], "net_reaction": {"about": "That bond's reaction with the neutral reagent, between separate molecules in the continuum with no explicit water, each at 1 mol/L but for water, which is pure. Against eight measured equilibria, ωB97M-V's net reactions are 28 kJ/mol (109%) too favourable for the four in which HF replaces a borate's OH, and 6 (47%) off on average for the rest.", "smiles": "O + O[SiH2]P >> O[SiH2]O + P", "free_energy_at_25_C_kJ_per_mol": {"ωB97M-V": -88.4, "PBE0-D3(BJ)": -72.6, "r²SCAN-D4": -83.2, "LC-ωPBE-D3(BJ)": -79.0, "CCSD(T)": -85.4, "ωB97M-V in C-PCM": -93.8}, "energy_without_thermal_terms_by_ωB97M-V_kJ_per_mol": -73.3}, "other_saddles_or_held_points": {"about": "These are the structures' own B3LYP-D4 energies, with no thermal terms, above the reactants' complex. None is on the paths above.", "list": [{"between": ["the products' complex", "an adduct"], "is_a_saddle": true, "changing_bonds_ang": ["Si–P 2.89", "Si–O 2.09", "O–H 1.40", "O–H 1.07"]}, {"between": ["an adduct", "an adduct"], "is_a_saddle": true, "energy_kJ_per_mol": 56.9, "changing_bonds_ang": ["O–H 1.27", "O–H 1.15"]}, {"between": ["the products' complex", "an adduct"], "is_a_saddle": true, "energy_kJ_per_mol": 59.0, "changing_bonds_ang": ["Si–P 2.46", "Si–O 1.79"]}, {"between": ["the reactants' complex", "the products' complex"], "is_a_saddle": true, "energy_kJ_per_mol": 68.5, "changing_bonds_ang": ["Si–P 2.28", "P–H 1.63", "O–H 1.32"]}]}, "starts_in_the_search": 9461, "series": ["SiH₂(OH) bound to a dopant, in which what changes is the group that leaves", "SiH₂(OH)–PH₂ with each etchant"], "structures_ang": {"the separate cluster": ["O -0.618 0.122 1.534", "Si -0.725 0.323 -0.113", "P 1.170 -0.097 -1.269", "H -0.340 -0.743 1.875", "H -1.784 -0.552 -0.681", "H -1.094 1.745 -0.291", "H 2.025 0.583 -0.359", "H 1.367 -1.383 -0.695"], "the reactants' complex": ["O 0.664 0.369 1.711", "Si 1.343 1.732 1.044", "P 0.402 2.138 -0.979", "O -1.150 -1.828 -0.528", "O 1.256 -2.039 0.518", "O -0.788 -0.548 -2.716", "O -2.004 -0.127 1.171", "H 0.932 -0.503 1.328", "H 1.098 2.820 2.017", "H 2.798 1.539 0.828", "H -0.706 2.879 -0.491", "H 1.213 3.266 -1.274", "H -0.221 -2.002 -0.178", "H -1.573 -1.168 0.147", "H -1.043 -1.329 -1.423", "H 1.435 -2.803 1.091", "H 1.994 -2.006 -0.113", "H -1.610 -0.321 -3.181", "H -0.413 0.309 -2.423", "H -1.126 0.131 1.539", "H -2.500 -0.509 1.912"], "saddle 1": ["O 0.317 -1.336 1.925", "Si -1.296 -1.367 1.676", "P -1.677 -1.533 -0.574", "O -0.232 2.413 -0.028", "O 1.702 0.715 0.946", "O 2.310 -0.219 -1.590", "O -0.225 0.575 -2.079", "H 0.858 -0.562 1.593", "H -1.854 -2.563 2.335", "H -1.994 -0.124 2.072", "H -1.314 -2.836 -0.961", "H -3.073 -1.522 -0.750", "H -0.014 3.343 -0.203", "H -1.051 2.437 0.494", "H -0.277 1.322 -1.431", "H 1.055 1.413 0.682", "H 2.328 1.140 1.553", "H 2.248 0.051 -0.644", "H 2.405 -1.184 -1.572", "H -0.933 -0.418 -1.434", "H 0.718 0.255 -2.008"], "intermediate 1": ["O -0.926 1.435 1.786", "Si -2.281 1.015 1.001", "P -2.046 -1.167 0.242", "O 1.368 1.588 0.500", "O 2.657 -0.758 0.777", "O -0.258 0.405 -1.361", "O 1.345 -1.838 -1.383", "H -0.040 1.533 1.324", "H -2.618 1.794 -0.204", "H -3.386 0.933 1.972", "H -2.385 -1.346 -1.105", "H -0.745 -1.654 0.407", "H 1.944 0.789 0.654", "H 1.938 2.368 0.565", "H 0.366 1.007 -0.897", "H 2.275 -1.214 -0.015", "H 3.616 -0.757 0.633", "H -0.581 0.894 -2.132", "H 0.750 -1.065 -1.528", "H -2.868 -2.055 0.955", "H 1.877 -1.906 -2.191"], "held point 1": ["O -0.410 -0.741 -0.748", "Si -1.568 0.069 0.050", "P -3.217 -1.491 0.548", "O 1.068 0.847 -2.570", "O 1.590 -1.655 0.583", "O 2.311 0.753 1.559", "O 0.938 2.305 -0.223", "H 0.357 -1.165 -0.221", "H -2.258 1.034 -0.820", "H -1.193 0.575 1.382", "H -2.733 -2.528 1.361", "H -3.742 -2.108 -0.598", "H 1.867 1.369 0.923", "H 1.935 0.459 -2.765", "H 1.079 1.916 -1.118", "H -4.309 -0.934 1.231", "H 1.339 -2.233 1.321", "H 1.924 -0.815 1.002", "H 3.256 0.960 1.498", "H 1.190 3.238 -0.301", "H 0.579 0.146 -2.092"], "the products' complex": ["O 1.928 -0.568 -1.388", "Si 1.057 -1.778 -0.666", "P -2.968 0.266 -0.635", "O 0.396 0.240 2.564", "O -0.503 1.844 0.829", "O 1.278 -1.821 0.976", "O 1.345 2.071 -0.885", "H 2.870 -0.701 -1.586", "H 1.445 -3.079 -1.248", "H -0.352 -1.408 -0.857", "H -4.303 0.735 -0.709", "H -3.280 -1.038 -0.178", "H 1.047 2.506 -1.700", "H -0.295 -0.079 3.166", "H -2.839 -0.072 -2.005", "H -1.278 1.405 0.385", "H 2.064 -2.255 1.347", "H -0.154 1.184 1.559", "H 0.244 1.955 0.108", "H 1.591 1.151 -1.146", "H 0.707 -0.555 2.067"], "saddle 2": ["O -1.694 0.525 0.120", "Si -1.560 -0.780 -0.859", "P 0.577 -0.704 -1.714", "O 2.195 1.037 2.005", "O 0.321 2.231 0.323", "O -4.171 -1.155 0.093", "O 2.888 -0.698 0.112", "H -0.931 1.170 0.188", "H -1.575 -2.075 -0.154", "H -2.444 -0.744 -2.039", "H 0.622 -1.781 -2.623", "H 0.605 0.397 -2.593", "H 2.658 -0.083 0.872", "H 1.790 0.651 2.800", "H 2.915 1.601 2.333", "H 1.009 1.854 0.917", "H 0.769 2.372 -0.526", "H -4.137 -1.150 1.062", "H -4.692 -0.367 -0.128", "H 1.880 -0.713 -0.681", "H 2.975 -1.589 0.493"]}, "run_times": ["search by a learned potential (OrbMol-v2) plus a model of solvation, 3 runs (13 to 21 atoms): 116 to 887 s each on 16 vCPUs (AMD EPYC, Intel Xeon).", "convergence of saddles, with the descents to their ends, by B3LYP-D4 in C-PCM water, in PySCF, 11 runs (21 atoms): 244 to 1,160 s each on 8 vCPUs (AMD EPYC, Intel Xeon).", "relaxation of the lowest candidates by B3LYP-D4 in C-PCM water, in PySCF, 3 runs (21 atoms): 282 to 303 s each on 8 vCPUs (AMD EPYC).", "vibrations by B3LYP-D4 in C-PCM water, in PySCF, 6 runs (21 atoms): 293 to 616 s each on 16 vCPUs (AMD EPYC, Intel Xeon).", "def2-TZVPD single points in PySCF, in four functionals in SMD water, and in ωB97M-V also in C-PCM and a vacuum, 15 runs (3 to 21 atoms): 18 to 467 s each on 4 vCPUs (AMD EPYC, Intel Xeon).", "search by a learned potential (OrbMol-v2) plus a model of solvation, 4 runs (3 to 8 atoms): 10 to 135 s each on 4 vCPUs (AMD EPYC).", "relaxation of the lowest candidates by B3LYP-D4 in C-PCM water, in PySCF, 5 runs (3 to 13 atoms): 14 to 107 s each on 4 vCPUs (AMD EPYC, Intel Xeon).", "vibrations by B3LYP-D4 in C-PCM water, in PySCF, 5 runs (3 to 13 atoms): 7 to 149 s each on 4 vCPUs (AMD EPYC, Intel Xeon)."]}